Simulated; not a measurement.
{"formula": "SmTbBr3", "space_group": "C2/m", "property": "refractive index and optical absorption", "method": {"name": "r²SCAN+rVV10 by independent particles, moved to HSE06's gap, without excitons, local fields, phonons or spin–orbit coupling", "program": "our DFT code", "known_error": "We have no test with 4f electrons held in the core, and in our tests on 54 other crystals with direct gaps over 1.2 eV, it missed the refractive index measured below the gap by 3% on average."}, "notes": ["The 4f electrons of Sm and Tb are held in the core, so every transition from or to them is missing, and the real crystal can absorb light below these onsets.", "The onsets share the error of HSE06's gap. In our tests on six semiconductors with 4f electrons in the core, HSE06's gap was narrower than the measured one, mostly an edge of absorption, by 0.35 eV on average and by up to 0.6.", "Coordinates of k are in the reciprocal axes of the conventional cell.", "The remaining notes are on the crystal's structure and ground state.", "Sm and Tb are calculated as trivalent, with their 4f electrons held in the core, so those moments and levels are left out. Their PAW files are pslibrary's, regenerated with an added f projector that was set by agreement with VASP.", "Sm's empty 4f level may really lie below the conduction band, and narrow the gap. Sm is really divalent in salts such as its diiodide, but is held trivalent here. This crystal's salt-forming anions can't take three electrons from each Sm, so it may really hold Sm²⁺, with another gap, volume and energy, or lie above a mixture that does."], "caution": "The crystal's structure or ground state is in some doubt; see the notes after the results.", "structure": {"cell": {"a": 16.19, "b": 3.948, "c": 10.758, "beta": 118.74}, "sites": [["Sm", "4i", 0.1362, 0, 0.2887], ["Tb", "4i", 0.4164, 0, 0.0488], ["Br", "4i", 0.0502, 0, 0.7346], ["Br", "4i", 0.228, 0, 0.1165], ["Br", "4i", 0.3442, 0, 0.4872]], "relaxed_in": "r²SCAN+rVV10", "starting_structure": "a calculated one from the Alexandria database"}, "values": {"refractive_index_at_long_wavelengths": 2.77, "electronic_permittivity": 7.67, "refractive_index_at_589_nm": 2.33, "refractive_index_at_589_nm_by_polarisation": {"perpendicular to the bc plane": 1.95, "along c": 2.53, "along b": 2.54}, "birefringence_at_long_wavelengths": 0.273, "birefringence_at_589_nm": 0.589, "abbe_number": null, "onset_of_direct_absorption_at_1_per_μm_eV": 1.26, "onset_above_band_gap_eV": 0.13, "onset_of_direct_absorption_at_10_per_μm_eV": 1.41, "direct_absorption_at_589_nm_per_μm": 21, "efficiency_of_an_ideal_solar_cell_0.5_μm_thick_by_direct_absorption_percent": 28.7}, "ground_state": {"method": "r²SCAN+rVV10", "program": "our DFT code", "energy_above_hull_meV_per_atom": 0, "magnetic_order_without_4f_moments": "none"}, "notes_on_the_results": {"notes": ["Every transition is moved up by 0.40 eV, which makes the least direct gap 1.22 eV, as in HSE06. The band gap in HSE06 is 1.13 eV, and without phonons nothing is absorbed between the two.", "The transition across r²SCAN+rVV10's least direct gap, at a point near k = (0, 0.36, 0), is weak: its Kane energy 2|p|²/m is 0.01 eV, as a mean over polarisations. No transition at that point up to 3.0 eV higher has a mean Kane energy of 1 eV.", "Some polarisation reaches 1 per μm at 1.25 eV, and at 1.35 eV all of them do, a spread of 0.10 eV. The first polarisation lies at 29° from a and the last at 40° from a, 69° apart.", "Up to 8 eV, the mean ε₂, smoothed by 0.1 eV, has peaks of 8.0 at 1.8 eV and 7.1 at 2.4 eV.", "Light of 589 nm lies above the direct gap, so the index there is the real part of a complex one, which we haven't tested and which can change fast with the wavelength. The mean index doesn't rise from 656 nm to 486, where it is 2.49 and 2.20, so it has no Abbe number.", "Sunlight (AM1.5G) offers 43.3 mA/cm² above the band gap of 1.13 eV, of which a film 500 nm thick on a mirror, with no reflection at its front, absorbs 37.4 by direct transitions. With only the radiative loss of a perfect absorber with that gap, a film's efficiency would be 28.7%.", "The remaining notes are on the crystal's structure and ground state.", "The crystal's strongest bonds, judged by their lengths, formed layers before its relaxation, and now form a three-dimensional network."]}, "run_times": {"this_property": ["Our DFT code, HSE06 single point with band energies (10 atoms, 54 k-points, bands at 13 k-points): 9.8 min on 16 vCPUs (Intel Xeon).", "Our DFT code, r²SCAN+rVV10 single point with independent-particle optics (10 atoms, 108 k-points, 117 bands, k·p interpolation between the k-points): 1.7 min on 4 vCPUs (Intel Xeon).", "Our DFT code, r²SCAN+rVV10 single point with independent-particle optics (10 atoms, 108 k-points, 1 k-point for the optics, 37 empty bands): 65 s on 4 vCPUs (Intel Xeon).", "Together these used 2.8 vCPU-hours."]}}